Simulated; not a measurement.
{"formula": "Ca2CoGa6", "space_group": "P-3m1", "property": "plasma frequency and Fermi velocity", "method": {"name": "r²SCAN", "program": "The DFT code and BoltzTraP2 26.3.1", "known_error": "In our tests on 28 metals, its plasma frequencies missed the measured ones by 13% in the median and were mostly too high, most of all in the magnets Fe and FeSn, at 1.7 and 2.6 times the measured."}, "notes": ["BoltzTraP2 interpolated the bands from 1429 irreducible k-points. The sums over the Fermi surface are at 300 K, without spin–orbit coupling. The plasma frequency is Drude's, unscreened. All electrons are taken to have one mean free path λ, which isn't calculated. Correlations that make electrons heavier are left out.", "These are the figures of the magnetic order that is given, and can change much with that order.", "The remaining notes are on the crystal's structure and ground state.", "r²SCAN puts the magnetic metals Cr, Fe and Co too low in energy beside many of their compounds, so one that has been made can seem unstable, most of all where that element is among its competing phases.", "r²SCAN can give a metal moments that are too large, or that the real one lacks, and can choose the wrong order."], "structure": {"cell": {"a": 5.77, "c": 5.693}, "sites": [["Ca", "2d", "1/3", "2/3", 0.1505], ["Co", "1a", 0, 0, 0], ["Ga", "6i", 0.1688, 0.8312, 0.6812]], "relaxed_in": "r²SCAN", "starting_structure": "a calculated one from the Alexandria database"}, "values": {"plasma_frequency_eV": 3.44, "rms_fermi_velocity_1e5_m_per_s": 4.58, "resistivity_times_mean_free_path_1e-16_ohm_m2": 20.5, "lowest_plasma_frequency_eV": 3.35, "highest_plasma_frequency_eV": 3.49, "resistivity_times_mean_free_path_along_best_axis_1e-16_ohm_m2": 19.4, "resistivity_times_mean_free_path_along_worst_axis_1e-16_ohm_m2": 21.2}, "ground_state": {"method": "r²SCAN", "program": "dft", "energy_above_hull_meV_per_atom": 111, "magnetic_order": "antiferromagnetic"}, "notes_on_the_results": {"notes": ["The plasma frequency is 3.49 eV in the ab plane and 3.35 along c, with a root mean square of 3.44. On their own k-mesh, these sums have 0.39 states per eV and atom at the Fermi level.", "The resistivity times λ is 21.2 × 10⁻¹⁶ Ω m² in the ab plane and 19.4 along c, with a harmonic mean of 20.5."]}, "run_times": {"this_property": ["r²SCAN single point with band energies, 10 runs (18 atoms, 500 k-points, spin-polarised): from 32 s (bands at 31 k-points) to 1.9 min (bands at 320 k-points) on 16 vCPUs (AMD EPYC), summing to 15 min.", "BoltzTraP2, band interpolation and Boltzmann transport, 5 runs (18 atoms): from 5 s (16 bands, 31 irreducible k-points) to 21 s (18 bands, 1,429 irreducible k-points) on 4 vCPUs (Intel Xeon), summing to 52 s.", "Together these used 4.0 vCPU-hours."]}}